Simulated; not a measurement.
{"formula": "IrAsTe", "space_group": "P2_13", "property": "band gap under pressure", "method": {"name": "r²SCAN, from cells of slightly less and more volume with the shape and atoms relaxed, at 0 K", "program": "dft", "known_error": "In our tests of r²SCAN on nine mostly stiff crystals without moments, the gap's dE/d ln V was on average 1.0 eV from the measured one and its dE/dP 7 meV per GPa, though a soft crystal's error per GPa can be many times that."}, "notes": ["The slopes leave out spin–orbit coupling, which can change them."], "caution": "Some of these results are doubtful; see the notes after them.", "values": {"gap_slope_with_pressure_meV_per_GPa": -15.1, "gap_slope_with_log_volume_eV": 2.29, "least_direct_gap_slope_with_log_volume_eV": null, "hydrostatic_bulk_modulus_GPa": 152}, "structure": {"cell": {"a": 6.204}, "sites": [["Ir", "4a", 0.0111, 0.0111, 0.0111], ["As", "4a", 0.6221, 0.6221, 0.6221], ["Te", "4a", 0.3784, 0.3784, 0.3784]], "relaxed_in": "r²SCAN", "starting_structure": "a calculated one from the Materials Project"}, "ground_state": {"method": "r²SCAN", "program": "dft", "energy_above_hull_meV_per_atom": 0, "band_gap_eV": 1.08, "band_gap_with_spin_orbit_eV": 1.03, "magnetic_order": "none"}, "notes_on_the_results": {"notes": ["With 2% less and more volume (steps of 0.02 in ln V), and the shape and atoms relaxed, the pressure changes by +3.19 and −2.89 GPa, which is a bulk modulus of 152 GPa.", "The r²SCAN gap changes by −48 meV when squeezed and by +44 meV when stretched, so dE/d ln V is 2.29 eV and dE/dP is −15.1 meV per GPa.", "The least direct gap changes by −7 meV when squeezed and by −4 meV when stretched. Those make no single slope. The squeezed side alone gives a dE/d ln V of 0.36 eV and the stretched side −0.21, and neither counts as a result.", "The remaining notes are on the crystal's structure and ground state.", "Without spin–orbit coupling, a narrow gap in r²SCAN of a compound of Sb, Te, Hg or Tl can be too wide as well as too narrow."]}, "run_times": {"this_property": ["r²SCAN relaxation in a fixed cell, 3 runs (12 atoms, 250 k-points): from 16 s (4 steps) to 17 s (3 steps) on 16 vCPUs (AMD EPYC), summing to 49 s.", "r²SCAN single point with band energies, 3 runs (12 atoms, 54 k-points, bands at 33 k-points): 15 to 25 s each on 4 vCPUs (AMD EPYC), summing to 56 s.", "Together these used 17 vCPU-minutes."]}}